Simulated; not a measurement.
{"formula": "CaRu2Zn2B", "space_group": "P4/mmm", "property": "Mössbauer parameters", "of": {"nucleus": "99Ru"}, "method": {"name": "r²SCAN", "program": "dft", "known_error": "In our tests its isomer shifts missed 11 measured ones by 0.06 mm/s on average, of a range of 1.9."}, "notes": ["The parameters are for atoms at rest. Velocities are for the γ ray of 89.4 keV. The coupling is eQVzz, for the excited level's tabulated quadrupole moment Q of +231 mb (Stone, IAEA, INDC(NDS)-0833, 2021).", "The hyperfine field rests on the calculated magnetic order, leaves out its orbital and dipolar parts, which can be as large, and isn't given as a value. In our tests on two oxides, with parallel spins, it was 0.9 and 2.9 times the measured one.", "The isomer shift is against Ru metal, from the density at the nucleus by a straight line that is fitted to the measured shifts of 11 sites. Four of those are complex ions, which we calculated in salts of our own choice. We haven't compared this nucleus's calculated couplings with measured ones.", "The gradients are those of the magnetic state, whose order, uneven filling of the orbitals or slight distortion can give a site a gradient or an asymmetry that the structure's symmetry forbids."], "caution": "The crystal's structure or ground state is in some doubt; see the notes after the results.", "values": {"sites": {"Ru": {"isomer_shift_mm_per_s": -0.34, "quadrupole_coupling_mm_per_s": 1.04, "Vzz_1e21_V_per_m2": 13.4, "asymmetry": 0.56, "Vzz_axis": "along c", "contact_hyperfine_field_T": null}}}, "structure": {"cell": {"a": 4.189, "c": 5.397}, "sites": [["Ca", "1a", 0, 0, 0], ["Ru", "2e", 0, 0.5, 0.5], ["Zn", "2h", 0.5, 0.5, 0.2337], ["B", "1b", 0, 0, 0.5]], "relaxed_in": "r²SCAN", "starting_structure": "a calculated one from the Alexandria database"}, "ground_state": {"method": "r²SCAN", "program": "dft", "energy_above_hull_meV_per_atom": 26, "magnetic_order": "ferromagnetic", "kind_of_order_is_decided_in_this_method": false}, "notes_on_the_results": {"notes": ["At Ru the calculation gives a contact hyperfine field of −2.9 T, counted as positive along the crystal's net spin moment.", "By Löwdin's projections, Ru's d orbitals hold 7.61 electrons, and dxy + dx²−y² − (dxz + dyz)/2 − dz² is −0.29, with z along the axis of Vzz. These counts move charge from anions to cations, so they compare only between sites with like neighbours, and to about 0.03 electron. A positive imbalance makes Vzz more positive, but uneven p orbitals, which aren't counted, often outweigh it.", "The remaining notes are on the crystal's structure and ground state.", "The magnetic order is undecided, since the lowest states are too close to rank with confidence. DFT often gives a metal weak moments that the real one lacks, so this one's may not be real."]}, "run_times": {"this_property": ["r²SCAN single point with electric field gradients, 2 runs (6 atoms, spin-polarised): 31 s (1,936 k-points) and 50 s (4,000 k-points) on 16 vCPUs (AMD EPYC).", "r²SCAN single point (6 atoms, 864 k-points, spin-polarised): 64 s on 4 vCPUs (AMD EPYC).", "Together these used 26 vCPU-minutes."]}}